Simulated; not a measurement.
{"formula": "AgMgIrF6", "space_group": "P-31c", "property": "orbital make-up of the electronic states", "method": {"name": "r²SCAN, with Löwdin's projections of the states", "program": "our DFT code", "known_error": "In our tests on 61 crystals, our DFT code and VASP agreed within 0.05 eV on a centre and 1 point on a share nine times in ten, but another choice of orbitals often changes a share by 10 to 60% of itself, and typically moves a centre by 0.1 eV, or by 0.3 for an early metal's d and 0.7 for a metal's p."}, "notes": ["Our DFT code projects the states on free atoms' orbitals, made orthogonal by Löwdin's method, and our own script averages over energy, so counts and shares are approximate.", "A shell's centre is the mean energy of the middle 80% of its filled states, over all its element's atoms, and its marks are the means around their 10% and 90% points. Its count includes its share of the bonds, so a formally empty shell has one too.", "What a shell has below the lowest energy that is counted, as in the 2s bands of N, O and F, is left out, so its count can be short.", "Energies are from the valence-band top, and states are counted down to −12 eV. A shell may have gaps between its marks, so its centre is a mean and needn't be a level. Weight in a distant band can pull a mark far out, and the centre too.", "The shares of the highest filled and the lowest empty state are means over any states that are degenerate with them. Those within 0.3 eV can differ, since a flatter band nearby can outweigh that state.", "The rest of the states lies in shells that aren't named, such as most elements' outer s, or in no orbital, as between the atoms. At the lowest empty state it is so large that the named shells are a poor description. Most metals' empty p shells aren't projected on, so their neighbours' counts and shares take in part of that weight.", "These states are calculated without spin–orbit coupling, which would split Ir 5d.", "The remaining notes are on the crystal's structure and ground state.", "r²SCAN puts Cu's and Ag's filled d levels too high, so such a compound's gap is typically 1 to 2 eV too narrow, and can close.", "With spin–orbit coupling a gap in r²SCAN is usually too narrow, so it needn't be nearer the real one than the gap without."], "structure": {"cell": {"a": 5.311, "c": 10.401}, "sites": [["Ag", "2b", 0, 0, 0], ["Mg", "2c", "1/3", "2/3", 0.25], ["Ir", "2d", "2/3", "1/3", 0.25], ["F", "12i", 0.0028, 0.3584, 0.1488]], "relaxed_in": "r²SCAN", "starting_structure": "a calculated one from the Alexandria database"}, "values": {"filled_shells": {"Ag 4d": {"electrons_per_atom": 10.0, "centre_eV": -1.35, "lower_mark_eV": -2.3, "upper_mark_eV": -0.8}, "Ir 5d": {"electrons_per_atom": 7.0, "centre_eV": -1.87, "lower_mark_eV": -6.9, "upper_mark_eV": -0.1}, "F 2p": {"electrons_per_atom": 5.7, "centre_eV": -5.33, "lower_mark_eV": -7.0, "upper_mark_eV": -3.6}}, "shares_within_0.3_eV_of_the_valence_band_top_percent": {"Ir 5d": 72, "F 2p": 20, "Ag 4d": 7, "the rest": 1}, "shares_within_0.3_eV_of_the_conduction_band_bottom_percent": {"Ir 5d": 59, "F 2p": 19, "the rest": 22}, "shares_of_the_highest_filled_state_percent": {"Ir 5d": 60, "F 2p": 23, "Ag 4d": 16, "the rest": 1}, "shares_of_the_lowest_empty_state_percent": {"the rest": 99}}, "ground_state": {"method": "r²SCAN", "program": "our DFT code", "energy_above_hull_meV_per_atom": 59, "magnetic_order": "none"}, "run_times": {"this_property": ["Our DFT code, r²SCAN single point with density of states (18 atoms, 108 k-points, 864-point k-mesh for the density of states): 14 s on 16 vCPUs (AMD EPYC)."]}}